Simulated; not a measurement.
{"formula": "Ba2CoNi4Ge4", "space_group": "C2/m", "property": "Bader charges", "method": {"name": "r²SCAN, with Bader's analysis of the density", "program": "our DFT code", "known_error": "In our tests on over 100 crystals, our DFT code's and VASP's mean charges of an element differed by 0.01 e in the median, and by about 0.3 e at most, in perchlorates, where our DFT code's match a calculation with all the electrons."}, "notes": ["Sites are numbered by element in the order of the structure's list, and are given only where an element's atoms differ by 0.05 e or more.", "A Bader charge is not an oxidation state: in a salt it's usually smaller, and in an alloy it also counts how the atoms share the space.", "Our own script averages the atoms' charges, and gives any maximum of the density on a bond between two like atoms of a non-metal or metalloid to those atoms.", "Electrons between the atoms, as in an electride, count as an atom's unless the density has a maximum there.", "The remaining notes are on the crystal's structure and ground state.", "r²SCAN puts the magnetic metals Cr, Fe and Co too low in energy beside many of their compounds, so one that has been made can seem unstable, most of all where that element is among its competing phases.", "A non-collinear magnetic order, of which none was calculated, may be lower.", "r²SCAN can give a metal moments that are too large, or that the real one lacks, and can choose the wrong order."], "caution": "The crystal's structure or ground state is in some doubt; see the notes after the results.", "structure": {"cell": {"a": 12.538, "b": 4.071, "c": 9.457, "beta": 118.28}, "sites": [["Ba", "4i", 0.3262, 0, 0.3572], ["Co", "2a", 0, 0, 0], ["Ni", "4i", 0.163, 0, 0.9255], ["Ni", "4i", 0.4644, 0, 0.8084], ["Ge", "4i", 0.033, 0, 0.3001], ["Ge", "4i", 0.3546, 0, 0.9499]], "relaxed_in": "r²SCAN", "starting_structure": "a calculated one, made by putting other elements into a structure from the Materials Project or the Crystallography Open Database and relaxing it with the learned potential PET-OMat"}, "values": {"mean_charges_e": {"Ba": 1.26, "Co": 0.21, "Ni": -0.31, "Ge": -0.38}, "charges_of_unlike_sites_e": {"Ni1": -0.24, "Ni2": -0.37, "Ge1": -0.61, "Ge2": -0.15}, "mean_basin_volumes_Å3": {"Ba": 27.7, "Co": 11.7, "Ni": 14.9, "Ge": 21.4}}, "ground_state": {"method": "r²SCAN", "program": "our DFT code", "energy_above_hull_meV_per_atom": 43, "magnetic_order": "antiferromagnetic", "kind_of_order_is_decided_in_this_method": false}, "notes_on_the_results": {"notes": ["The remaining notes are on the crystal's structure and ground state.", "The magnetic order is undecided, since the lowest states are too close to rank with confidence.", "In its magnetic order, a distortion shifts atoms by up to 0.01 Å, which is averaged out in the structure that is given."]}, "run_times": {"this_property": ["Our DFT code, r²SCAN single point with Bader charges (22 atoms, 240 k-points, spin-polarised): 6.3 min on 16 vCPUs (AMD EPYC)."]}}